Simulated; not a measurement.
{"formula": "Nb7Co6", "space_group": "R-3m", "property": "magnetic ordering temperature, exchange couplings and magnons", "method": {"name": "r²SCAN linear response, with a classical Monte Carlo", "program": "The DFT code and UppASD 6.0.2"}, "notes": ["The spins are turned slightly, with all the electrons free to relax, and the energy is mapped on E = −Σ J e·e over pairs of unit vectors, so a positive J favours parallel spins.", "The model leaves out anisotropy, which can hold a collinear order against a small gain.", "The Curie–Weiss temperature is much rougher than an ordering temperature, and can have the wrong sign where couplings compete.", "A coupling's neighbours are the number of such pairs that an atom of its first site has, on average.", "The remaining notes are on the crystal's structure and ground state.", "r²SCAN puts the magnetic metals Cr, Fe and Co too low in energy beside many of their compounds, so one that has been made can seem unstable, most of all where that element is among its competing phases.", "r²SCAN can give a metal moments that are too large, or that the real one lacks, and can choose the wrong order."], "caution": "Some of these results are doubtful; see the notes after them.", "values": {"neel_temperature_K": null, "mean_field_temperature_K": null, "curie_weiss_temperature_K": -167, "model_keeps_the_order": false, "magnon_bandwidth_meV": null, "mean_spins_with_what_they_induce_μB": {"Co": 0.99}, "chief_couplings": [{"pair": "Co–Co", "distance_Å": 2.42, "neighbours": 0.667, "spins": "parallel", "J_meV": 21.7}, {"pair": "Co–Co", "distance_Å": 2.42, "neighbours": 1.33, "spins": "opposed", "J_meV": -17.2}, {"pair": "Co–Co", "distance_Å": 2.54, "neighbours": 0.667, "spins": "parallel", "J_meV": 19.4}, {"pair": "Co–Co", "distance_Å": 2.54, "neighbours": 1.33, "spins": "opposed", "J_meV": -8.0}, {"pair": "Co–Co", "distance_Å": 4.3, "neighbours": 1.33, "spins": "parallel", "J_meV": 5.3}, {"pair": "Co–Co", "distance_Å": 4.3, "neighbours": 2.67, "spins": "opposed", "J_meV": 0.9}, {"pair": "Co–Co", "distance_Å": 4.37, "neighbours": 2, "spins": "33% opposed", "J_meV": -2.8}, {"pair": "Co–Co", "distance_Å": 4.97, "neighbours": 2.67, "spins": "parallel", "J_meV": -4.5}, {"pair": "Co–Co", "distance_Å": 4.97, "neighbours": 2, "spins": "parallel", "J_meV": -2.2}, {"pair": "Co–Co", "distance_Å": 4.97, "neighbours": 1.33, "spins": "parallel", "J_meV": -0.5}, {"pair": "Co–Co", "distance_Å": 5.06, "neighbours": 0.333, "spins": "opposed", "J_meV": -3.2}, {"pair": "Co–Co", "distance_Å": 5.06, "neighbours": 0.667, "spins": "opposed", "J_meV": -2.4}, {"pair": "Co–Co", "distance_Å": 5.25, "neighbours": 4, "spins": "33% opposed", "J_meV": {"from": -2.1, "to": -1.4}}]}, "structure": {"cell": {"a": 4.969, "c": 26.214}, "sites": [["Nb", "3a", 0, 0, 0], ["Nb", "6c", 0, 0, 0.1654], ["Nb", "6c", 0, 0, 0.3464], ["Nb", "6c", 0, 0, 0.4505], ["Co", "18h", 0.1626, 0.8374, 0.7452]], "relaxed_in": "r²SCAN", "starting_structure": "a calculated one from the Materials Project"}, "ground_state": {"method": "r²SCAN", "program": "dft", "energy_above_hull_meV_per_atom": 41, "magnetic_order": "antiferromagnetic"}, "notes_on_the_results": {"notes": ["In this calculation it is a metal.", "All of one atom's couplings add up to: Co +57.3 meV. In such a sum each counts as positive where it favours this order. The model fades them out between 12 and 24 Å, and each sum is of the faded ones, though the chief couplings are given whole. Couplings that aren't listed change these sums markedly. Pairs that the crystal's symmetry relates have different couplings in this order, which no Heisenberg model on a rigid lattice would give. One cause may be that the order strains the cell, so that the pairs' lengths differ from those listed by up to 0.08 Å. The couplings are therefore averaged, and then add up to: Co −12.9 meV. In the model, parallel spins lie 15 meV per spin above this order, with the structure held.", "Cooled in UppASD, the model ends in a spiral or canted state, 21 meV per spin below this order. In that state the Co–Co pairs at 4.30 Å that are opposed in this order have a mean cosine of +0.94, and the Co–Co pairs at 4.97 Å that are parallel in this order have a mean cosine of −0.48. That is for the averaged couplings. With those that were calculated, a small turn lowers this order's energy.", "In a classical Monte Carlo (UppASD) the cooled state orders at 60 K, against 111 K in mean field. Since that state isn't the collinear order that was calculated, neither of its temperatures is given as a value. Couplings from small turns may not hold so far from the calculated order, so they suggest only that turning some spins would lower it. Moments this small change their size as they turn, which the model leaves out, so the temperatures may be wrong by a factor of two or more.", "The response is on a k-mesh of 500 points, with a smearing of 0.1 eV.", "A metal's distant couplings converge slowly. In our test on 142 metals of up to 16 atoms, by the force theorem, a k-mesh 1.5 times as fine, with the couplings faded out by 36 Å, changed the mean-field temperature by a median 1%. It changed those stiffnesses and magnon speeds that we would give as values by a median 3%, and one in ten by over 14%, and it reversed the order's stability against small turns in 9 of the metals.", "The remaining notes are on the crystal's structure and ground state.", "In its magnetic order, a distortion strains the crystal by up to 1.7% and shifts atoms by up to 0.01 Å, which is averaged out in the structure that is given."]}, "run_times": {"this_property": ["r²SCAN single point (13 atoms, 100 k-points, spin-polarised, light settings): 1.8 min on 4 vCPUs (AMD EPYC).", "r²SCAN single point with exchange couplings (13 atoms, 500 k-points, spin-polarised): 16 min on 60 vCPUs (Intel Xeon).", "UppASD, classical Heisenberg Monte Carlo temperature scan with the model's ground state (6 spins and 5,590 couplings per cell, supercells of some thousands of spins): 9.4 min on 4 vCPUs (AMD EPYC).", "Together these used 16 vCPU-hours."]}}